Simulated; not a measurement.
{"formula": "BiCo3O8", "space_group": "P2_1", "property": "refractive index and optical absorption", "method": {"name": "r²SCAN+U by independent particles, moved to HSE06's gap, without excitons, local fields, phonons or spin–orbit coupling", "program": "dft", "known_error": "We have no test on magnets, and in our tests on 54 other crystals with direct gaps over 1.2 eV, it missed the refractive index measured below the gap by 3% on average."}, "notes": ["In a magnet one shift for all transitions is crude, and those within an ion's own shell, which colour many such crystals, are missing. If p, d or f levels of Bi form a band edge, spin–orbit coupling mixes them, which can brighten a weak or forbidden transition, though not one that parity forbids, and can shrink the spread between polarisations.", "The onsets share the error of HSE06's gap. In our tests on 44 magnetic insulators of 3d metals, HSE06 missed the measured gap, mostly an edge of absorption, by 0.7 eV on average, and was usually too wide.", "Coordinates of k are in the reciprocal axes of the conventional cell.", "The remaining notes are on the crystal's structure and ground state.", "In our tests on oxides, the gap in r²SCAN with a U missed measured ones by 0.5 eV on average, and was about as often too wide as too narrow.", "r²SCAN+U can choose the wrong magnetic order, or give one to a crystal that really has none."], "caution": "Some of these results are doubtful; see the notes after them.", "values": {"refractive_index_at_long_wavelengths": 2.68, "electronic_permittivity": 7.17, "refractive_index_at_589_nm": 3.11, "refractive_index_at_589_nm_by_polarisation": {"at 34° from a": 3.04, "at 34° from c": 3.13, "along b": 3.15}, "birefringence_at_long_wavelengths": 0.058, "birefringence_at_589_nm": 0.111, "abbe_number": null, "onset_of_direct_absorption_at_1_per_μm_eV": 2.11, "onset_above_band_gap_eV": 0.05, "onset_of_direct_absorption_at_10_per_μm_eV": 2.73, "direct_absorption_at_589_nm_per_μm": 0.83, "efficiency_of_an_ideal_solar_cell_0.5_μm_thick_by_direct_absorption_percent": 18.7}, "structure": {"cell": {"a": 8.228, "b": 8.207, "c": 8.278, "beta": 90.16}, "sites": [["Bi", "2a", 0.122, 0, 0.1277], ["Bi", "2a", 0.3725, 0.7492, 0.621], ["Co", "2a", 0.1019, 0.7222, 0.3729], ["Co", "2a", 0.1244, 0.4787, 0.6036], ["Co", "2a", 0.1465, 0.2476, 0.8522], ["Co", "2a", 0.3531, 0.4984, 0.3526], ["Co", "2a", 0.3754, 0.2712, 0.1042], ["Co", "2a", 0.3963, 0.0179, 0.8769], ["O", "2a", 0.0778, 0.7363, 0.1424], ["O", "2a", 0.1048, 0.9533, 0.3811], ["O", "2a", 0.1129, 0.7063, 0.5996], ["O", "2a", 0.1223, 0.2475, 0.6327], ["O", "2a", 0.1237, 0.5029, 0.3773], ["O", "2a", 0.1354, 0.4754, 0.8324], ["O", "2a", 0.1461, 0.2592, 0.0804], ["O", "2a", 0.1694, 0.016, 0.8688], ["O", "2a", 0.3281, 0.7268, 0.3617], ["O", "2a", 0.3513, 0.4906, 0.5792], ["O", "2a", 0.3662, 0.2688, 0.3278], ["O", "2a", 0.3728, 0.2439, 0.8795], ["O", "2a", 0.3808, 0.4935, 0.1219], ["O", "2a", 0.383, 0.0434, 0.1057], ["O", "2a", 0.3954, 0.7924, 0.8852], ["O", "2a", 0.4176, 0.0075, 0.651]], "relaxed_in": "r²SCAN+U (U = 2.3 eV on Co)", "starting_structure": "a calculated one from the Materials Project"}, "ground_state": {"method": "r²SCAN+U", "program": "dft", "energy_above_hull_meV_per_atom": 189, "magnetic_order": "antiferromagnetic"}, "notes_on_the_results": {"notes": ["Every transition is moved up by 0.94 eV, which makes the least direct gap 2.09 eV, as in HSE06. The band gap in HSE06 is 2.06 eV, and without phonons nothing is absorbed between the two.", "The transition across r²SCAN+U's least direct gap, at the zone-boundary point k = (0.5, 0.5, 0), is forbidden or nearly so: its Kane energy 2|p|²/m is under 0.01 eV. The first transition at that point whose mean Kane energy is 1 eV or more lies 2.35 eV higher.", "Some polarisation reaches 1 per μm at 2.09 eV, and at 2.27 eV all of them do, a spread of 0.17 eV. The first polarisation lies perpendicular to the ab plane and the last at 9° from a, 83° apart. In between, the strongest absorption falls back to 1.3 per μm, at 2.16 eV.", "Up to 9 eV, the mean ε₂, smoothed by 0.1 eV, has peaks of 9.9 at 3.8 eV and 8.9 at 5.2 eV.", "Light of 589 nm lies above the direct gap, so the index there is the real part of a complex one, which we haven't tested and which can change fast with the wavelength. The mean index rises by 0.4412 from 656 to 486 nm, for an Abbe number of 4.8, which doesn't count, since the crystal absorbs at or near those wavelengths.", "Sunlight (AM1.5G) offers 13.3 mA/cm² above the band gap of 2.06 eV, of which a film 500 nm thick on a mirror, with no reflection at its front, absorbs 11.6. With only the radiative loss of a perfect absorber with that gap, a film's efficiency would be 18.7%.", "The remaining notes are on the crystal's structure and ground state.", "The crystal's structure is within 0.1 Å of space group P4_1.", "Another structure of this formula, one from the Materials Project in space group P4_32_12, lies 6 meV per atom below the crystal."]}, "run_times": {"this_property": ["HSE06 single point with band energies (48 atoms, 16 k-points, bands at 5 k-points, spin-polarised): 6.2 min on 32 vCPUs (AMD EPYC).", "r²SCAN+U single point with independent-particle optics (48 atoms, 90 k-points, 416 bands, k·p interpolation between the k-points, spin-polarised): 15 min on 16 vCPUs (Intel Xeon).", "r²SCAN+U single point with independent-particle optics (48 atoms, 90 k-points, 1 k-point for the optics, 119 empty bands, spin-polarised): 52 min on 16 vCPUs (Intel Xeon).", "Together these used 21 vCPU-hours."]}}